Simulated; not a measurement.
{"material": "amorphous Ca₀.₆Si₀.₄O₁.₄ on 4H-SiC", "family": "amorphous insulators on GaN and silicon carbide", "design": {"channel": "4H-SiC", "host": "Ca", "guest": "Si", "share": 0.4, "nitrogen": 0}, "what": "one periodic stack of amorphous Ca₀.₆Si₀.₄O₁.₄ and 4H-SiC(0001), with two interfaces", "formula": "Ca27C120H24O75Si138", "method": "Quenched from the melt with the learned potential PET-MAD, and partly relaxed in r²SCAN with the channel's inner planes held. The barriers use this stack's line-up, HSE06 edges for the channel, and dielectric-dependent PBE0 edges for the vibrating glass. The channel is two mirrored halves, whose backs are capped with hydrogen and face each other across a gap.", "check_against_measurements": {"summary": "Barriers for holes were compared with 18 photoemission values from three groups, mostly of simple oxides on GaN. A change of insulator within one group's values was 0.63 eV off, against 1.03 eV for predicting no change, but among the metal oxides alone it was hardly better than predicting no change. Barriers for electrons failed the same check (1.6 eV off, no better than no change), and oxynitrides, the interface's own dipole and the other properties are unchecked.", "properties": {"barrier for holes": {"bar": "missed, with an error in a change of 0.63 eV, where 0.5 was allowed and predicting no change gives 1.03", "least_change_taken_as_resolved": "0.65 eV"}}, "failed": {"barrier for electrons": "an error in a change of 1.63 eV, against a bar of 0.50 and 1.60 for predicting no change"}}, "known_limit": "Against 12 measured cases on GaN and SiC, ten of this method's conduction edges were within about 0.8 eV, as often high as low. MgO's was about 3 eV too low, and that of an oxide of Al and Ti 1.5 eV too high. So a change in the barrier for electrons between insulators was no better than predicting none.", "caveats": ["By our own rule, a cell is partly crystallised if its cations' strongest Bragg peak is over half a perfect crystal's. Glassy ones have 0.15 to 0.4 of it, and some lie between.", "The hybrid's gaps of these glasses can miss those of real films by about 2 eV either way. Silica's is 9.9 eV against a measured 8.9 (Afanas'ev and Stesmans, 2000), and MgO's barriers on GaN are 2.3 eV for holes and 0.1 for electrons, against a measured 1.2 and 2.8 (Supardan and colleagues, 2019)."], "quench_ps": 13.8, "partly_crystallised": false, "strongest_bragg_peak_of_the_cations": 0.23, "barriers_ev": {"electrons": 1.007, "holes": 2.631}, "r2scan_gap_at_one_k_point_ev": 2.912, "largest_force_left_ev_angstrom": 0.141, "structure_from_learned_potential": {"lattice_angstrom": [[9.228, 5.328, 0.0], [-9.228, 5.328, 0.0], [0.0, 0.0, 48.734]], "sites_fractional": [["Si", 0.0008, 0.5, 0.5635], ["Si", 0.1627, 0.8319, 0.5604], ["Si", 0.9969, 0.999, 0.5613], ["Si", 0.1628, 0.3301, 0.5602], ["Si", 0.33, 0.6698, 0.561], ["Si", 0.3267, 0.1619, 0.5636], ["Si", 0.4979, 0.5012, 0.5645], ["Si", 0.6631, 0.8374, 0.5633], ["Si", 0.4926, 0.9963, 0.5607], ["Si", 0.6674, 0.3338, 0.5649], ["Si", 0.8273, 0.6625, 0.5631], ["Si", 0.8359, 0.1665, 0.5614], ["C", 0.1641, 0.6663, 0.5485], ["C", 0.3295, 0.9995, 0.5484], ["C", 0.164, 0.1647, 0.5486], ["C", 0.3304, 0.5007, 0.5505], ["C", 0.4968, 0.8329, 0.5485], ["C", 0.4979, 0.3324, 0.5513], ["C", 0.6625, 0.6677, 0.5503], ["C", 0.8317, 0.9994, 0.5488], ["C", 0.6651, 0.1644, 0.5511], ["C", 0.8322, 0.498, 0.55], ["C", 0.9959, 0.832, 0.5499], ["C", 0.9984, 0.3333, 0.5487], ["Si", 0.1659, 0.6664, 0.5102], ["Si", 0.3328, 0.0002, 0.5102], ["Si", 0.1664, 0.1661, 0.5103], ["Si", 0.3333, 0.5004, 0.5109], ["Si", 0.4996, 0.8331, 0.5102], ["Si", 0.5002, 0.3337, 0.5118], ["Si", 0.6657, 0.6665, 0.5114], ["Si", 0.833, 0.9997, 0.5104], ["Si", 0.6665, 0.1667, 0.5111], ["Si", 0.8327, 0.4994, 0.5113], ["Si", 0.999, 0.833, 0.5107], ["Si", 0.9994, 0.3334, 0.5103], ["C", 0.1667, 0.5, 0.4979], ["C", 0.3333, 0.8333, 0.4979], ["C", 0.1667, 1.0, 0.4979], ["C", 0.3333, 0.3333, 0.4979], ["C", 0.5, 0.6667, 0.4979], ["C", 0.5, 0.1667, 0.4979], ["C", 0.6667, 0.5, 0.4979], ["C", 0.8333, 0.8333, 0.4979], ["C", 0.6667, 1.0, 0.4979], ["C", 0.8333, 0.3333, 0.4979], ["C", 0.0, 0.6667, 0.4979], ["C", 0.0, 0.1667, 0.4979], ["Si", 0.1667, 0.5, 0.459], ["Si", 0.3333, 0.8333, 0.459], ["Si", 0.1667, 1.0, 0.459], ["Si", 0.3333, 0.3333, 0.459], ["Si", 0.5, 0.6667, 0.459], ["Si", 0.5, 0.1667, 0.459], ["Si", 0.6667, 0.5, 0.459], ["Si", 0.8333, 0.8333, 0.459], ["Si", 0.6667, 1.0, 0.459], ["Si", 0.8333, 0.3333, 0.459], ["Si", 0.0, 0.6667, 0.459], ["Si", 0.0, 0.1667, 0.459], ["C", 0.1667, 0.6667, 0.4461], ["C", 0.3333, 0.0, 0.4461], ["C", 0.1667, 0.1667, 0.4461], ["C", 0.3333, 0.5, 0.4461], ["C", 0.5, 0.8333, 0.4461], ["C", 0.5, 0.3333, 0.4461], ["C", 0.6667, 0.6667, 0.4461], ["C", 0.8333, 0.0, 0.4461], ["C", 0.6667, 0.1667, 0.4461], ["C", 0.8333, 0.5, 0.4461], ["C", 0.0, 0.8333, 0.4461], ["C", 0.0, 0.3333, 0.4461], ["Si", 0.1667, 0.6667, 0.4073], ["Si", 0.3333, 0.0, 0.4073], ["Si", 0.1667, 0.1667, 0.4073], ["Si", 0.3333, 0.5, 0.4073], ["Si", 0.5, 0.8333, 0.4073], ["Si", 0.5, 0.3333, 0.4073], ["Si", 0.6667, 0.6667, 0.4073], ["Si", 0.8333, 0.0, 0.4073], ["Si", 0.6667, 0.1667, 0.4073], ["Si", 0.8333, 0.5, 0.4073], ["Si", 0.0, 0.8333, 0.4073], ["Si", 0.0, 0.3333, 0.4073], ["C", 1.0, 0.5, 0.3945], ["C", 0.1667, 0.8333, 0.3945], ["C", 0.0, 0.0, 0.3945], ["C", 0.1667, 0.3333, 0.3945], ["C", 0.3333, 0.6667, 0.3945], ["C", 0.3333, 0.1667, 0.3945], ["C", 0.5, 0.5, 0.3945], ["C", 0.6667, 0.8333, 0.3945], ["C", 0.5, 1.0, 0.3945], ["C", 0.6667, 0.3333, 0.3945], ["C", 0.8333, 0.6667, 0.3945], ["C", 0.8333, 0.1667, 0.3945], ["Si", 1.0, 0.5, 0.3557], ["Si", 0.1667, 0.8333, 0.3557], ["Si", 0.0, 0.0, 0.3557], ["Si", 0.1667, 0.3333, 0.3557], ["Si", 0.3333, 0.6667, 0.3557], ["Si", 0.3333, 0.1667, 0.3557], ["Si", 0.5, 0.5, 0.3557], ["Si", 0.6667, 0.8333, 0.3557], ["Si", 0.5, 1.0, 0.3557], ["Si", 0.6667, 0.3333, 0.3557], ["Si", 0.8333, 0.6667, 0.3557], ["Si", 0.8333, 0.1667, 0.3557], ["C", 0.1667, 0.6667, 0.3427], ["C", 0.3333, 0.0, 0.3427], ["C", 0.1667, 0.1667, 0.3427], ["C", 0.3333, 0.5, 0.3427], ["C", 0.5, 0.8333, 0.3427], ["C", 0.5, 0.3333, 0.3427], ["C", 0.6667, 0.6667, 0.3427], ["C", 0.8333, 0.0, 0.3427], ["C", 0.6667, 0.1667, 0.3427], ["C", 0.8333, 0.5, 0.3427], ["C", 0.0, 0.8333, 0.3427], ["C", 0.0, 0.3333, 0.3427], ["H", 0.1667, 0.6667, 0.3208], ["H", 0.3333, 0.0, 0.3208], ["H", 0.1667, 0.1667, 0.3208], ["H", 0.3333, 0.5, 0.3208], ["H", 0.5, 0.8333, 0.3208], ["H", 0.5, 0.3333, 0.3208], ["H", 0.6667, 0.6667, 0.3208], ["H", 0.8333, 0.0, 0.3208], ["H", 0.6667, 0.1667, 0.3208], ["H", 0.8333, 0.5, 0.3208], ["H", 0.0, 0.8333, 0.3208], ["H", 0.0, 0.3333, 0.3208], ["Si", 0.0027, 0.505, 0.0012], ["Si", 0.1688, 0.8368, 0.0008], ["Si", 0.9989, 0.0011, 0.0031], ["Si", 0.1662, 0.3313, 0.9976], ["Si", 0.3357, 0.6717, 0.9988], ["Si", 0.3351, 0.1683, 0.997], ["Si", 0.5009, 0.5013, 0.9965], ["Si", 0.6654, 0.8364, 0.001], ["Si", 0.5016, 0.0055, 0.9991], ["Si", 0.6727, 0.3394, 0.9984], ["Si", 0.8357, 0.6694, 0.0022], ["Si", 0.8327, 0.1702, 0.0018], ["C", 0.1694, 0.6704, 0.0132], ["C", 0.3338, 0.0032, 0.0122], ["C", 0.1686, 0.1682, 0.0122], ["C", 0.3332, 0.5005, 0.0109], ["C", 0.5009, 0.8369, 0.0127], ["C", 0.5015, 0.3355, 0.0109], ["C", 0.6664, 0.6685, 0.0118], ["C", 0.8319, 0.0019, 0.0144], ["C", 0.6677, 0.171, 0.013], ["C", 0.8358, 0.5033, 0.0139], ["C", 0.002, 0.836, 0.0141], ["C", 0.0023, 0.3366, 0.012], ["Si", 0.1675, 0.6674, 0.0518], ["Si", 0.3335, 0.001, 0.0512], ["Si", 0.1682, 0.1678, 0.0513], ["Si", 0.3334, 0.4996, 0.0505], ["Si", 0.5, 0.8339, 0.0515], ["Si", 0.4999, 0.3336, 0.0504], ["Si", 0.6657, 0.6662, 0.0514], ["Si", 0.8325, 0.0001, 0.0526], ["Si", 0.6664, 0.1675, 0.0516], ["Si", 0.8333, 0.4999, 0.0521], ["Si", 0.0007, 0.8337, 0.0525], ["Si", 0.0009, 0.3343, 0.0515], ["C", 0.1667, 0.5, 0.0645], ["C", 0.3333, 0.8333, 0.0645], ["C", 0.1667, 1.0, 0.0645], ["C", 0.3333, 0.3333, 0.0645], ["C", 0.5, 0.6667, 0.0645], ["C", 0.5, 0.1667, 0.0645], ["C", 0.6667, 0.5, 0.0645], ["C", 0.8333, 0.8333, 0.0645], ["C", 0.6667, 1.0, 0.0645], ["C", 0.8333, 0.3333, 0.0645], ["C", 0.0, 0.6667, 0.0645], ["C", 0.0, 0.1667, 0.0645], ["Si", 0.1667, 0.5, 0.1033], ["Si", 0.3333, 0.8333, 0.1033], ["Si", 0.1667, 1.0, 0.1033], ["Si", 0.3333, 0.3333, 0.1033], ["Si", 0.5, 0.6667, 0.1033], ["Si", 0.5, 0.1667, 0.1033], ["Si", 0.6667, 0.5, 0.1033], ["Si", 0.8333, 0.8333, 0.1033], ["Si", 0.6667, 1.0, 0.1033], ["Si", 0.8333, 0.3333, 0.1033], ["Si", 0.0, 0.6667, 0.1033], ["Si", 0.0, 0.1667, 0.1033], ["C", 0.1667, 0.6667, 0.1163], ["C", 0.3333, 0.0, 0.1163], ["C", 0.1667, 0.1667, 0.1163], ["C", 0.3333, 0.5, 0.1163], ["C", 0.5, 0.8333, 0.1163], ["C", 0.5, 0.3333, 0.1163], ["C", 0.6667, 0.6667, 0.1163], ["C", 0.8333, 0.0, 0.1163], ["C", 0.6667, 0.1667, 0.1163], ["C", 0.8333, 0.5, 0.1163], ["C", 0.0, 0.8333, 0.1163], ["C", 0.0, 0.3333, 0.1163], ["Si", 0.1667, 0.6667, 0.155], ["Si", 0.3333, 0.0, 0.155], ["Si", 0.1667, 0.1667, 0.155], ["Si", 0.3333, 0.5, 0.155], ["Si", 0.5, 0.8333, 0.155], ["Si", 0.5, 0.3333, 0.155], ["Si", 0.6667, 0.6667, 0.155], ["Si", 0.8333, 0.0, 0.155], ["Si", 0.6667, 0.1667, 0.155], ["Si", 0.8333, 0.5, 0.155], ["Si", 0.0, 0.8333, 0.155], ["Si", 0.0, 0.3333, 0.155], ["C", 1.0, 0.5, 0.1678], ["C", 0.1667, 0.8333, 0.1678], ["C", 0.0, 0.0, 0.1678], ["C", 0.1667, 0.3333, 0.1678], ["C", 0.3333, 0.6667, 0.1678], ["C", 0.3333, 0.1667, 0.1678], ["C", 0.5, 0.5, 0.1678], ["C", 0.6667, 0.8333, 0.1678], ["C", 0.5, 1.0, 0.1678], ["C", 0.6667, 0.3333, 0.1678], ["C", 0.8333, 0.6667, 0.1678], ["C", 0.8333, 0.1667, 0.1678], ["Si", 1.0, 0.5, 0.2067], ["Si", 0.1667, 0.8333, 0.2067], ["Si", 0.0, 0.0, 0.2067], ["Si", 0.1667, 0.3333, 0.2067], ["Si", 0.3333, 0.6667, 0.2067], ["Si", 0.3333, 0.1667, 0.2067], ["Si", 0.5, 0.5, 0.2067], ["Si", 0.6667, 0.8333, 0.2067], ["Si", 0.5, 1.0, 0.2067], ["Si", 0.6667, 0.3333, 0.2067], ["Si", 0.8333, 0.6667, 0.2067], ["Si", 0.8333, 0.1667, 0.2067], ["C", 0.1667, 0.6667, 0.2196], ["C", 0.3333, 0.0, 0.2196], ["C", 0.1667, 0.1667, 0.2196], ["C", 0.3333, 0.5, 0.2196], ["C", 0.5, 0.8333, 0.2196], ["C", 0.5, 0.3333, 0.2196], ["C", 0.6667, 0.6667, 0.2196], ["C", 0.8333, 0.0, 0.2196], ["C", 0.6667, 0.1667, 0.2196], ["C", 0.8333, 0.5, 0.2196], ["C", 0.0, 0.8333, 0.2196], ["C", 0.0, 0.3333, 0.2196], ["H", 0.1667, 0.6667, 0.2416], ["H", 0.3333, 0.0, 0.2416], ["H", 0.1667, 0.1667, 0.2416], ["H", 0.3333, 0.5, 0.2416], ["H", 0.5, 0.8333, 0.2416], ["H", 0.5, 0.3333, 0.2416], ["H", 0.6667, 0.6667, 0.2416], ["H", 0.8333, 0.0, 0.2416], ["H", 0.6667, 0.1667, 0.2416], ["H", 0.8333, 0.5, 0.2416], ["H", 0.0, 0.8333, 0.2416], ["H", 0.0, 0.3333, 0.2416], ["Ca", 0.8642, 0.4479, 0.7792], ["Si", 0.6351, 0.0762, 0.7823], ["O", 0.1707, 0.8003, 0.8263], ["O", 0.2751, 0.1091, 0.7851], ["O", 0.4831, 0.5007, 0.5979], ["O", 0.9715, 0.9937, 0.9691], ["O", 0.5086, 0.5118, 0.9631], ["O", 0.3019, 0.841, 0.6399], ["O", 0.158, 0.3148, 0.9641], ["O", 0.7153, 0.4052, 0.7405], ["O", 0.3285, 0.1616, 0.9634], ["Ca", 0.2377, 0.884, 0.7823], ["O", 0.7433, 0.7559, 0.802], ["Si", 0.0699, 0.7185, 0.7296], ["O", 0.4608, 0.4639, 0.7065], ["O", 0.6841, 0.8621, 0.9661], ["Si", 0.8676, 0.9371, 0.8972], ["O", 0.8623, 0.1683, 0.5958], ["O", 0.7933, 0.3066, 0.6566], ["O", 0.9651, 0.6446, 0.924], ["O", 0.6484, 0.5506, 0.8434], ["O", 0.443, 0.675, 0.9047], ["Ca", 0.8756, 0.5245, 0.6252], ["O", 0.3326, 0.3474, 0.7591], ["O", 0.7766, 0.9889, 0.8767], ["Si", 0.6136, 0.7946, 0.796], ["O", 0.2559, 0.3952, 0.8302], ["Ca", 0.4793, 0.8654, 0.9336], ["Si", 0.6156, 0.2382, 0.7336], ["O", 0.1607, 0.5045, 0.9026], ["Si", 0.5059, 0.481, 0.6751], ["Si", 0.317, 0.8319, 0.6081], ["Ca", 0.085, 0.4055, 0.8567], ["O", 0.8241, 0.6603, 0.5959], ["O", 0.6242, 0.4721, 0.7918], ["Ca", 0.5621, 0.5292, 0.7507], ["O", 0.8863, 0.6244, 0.8119], ["O", 0.5423, 0.7955, 0.8252], ["Ca", 0.4755, 0.303, 0.6214], ["Si", 0.2926, 0.6602, 0.8909], ["O", 0.5129, 0.1477, 0.6516], ["O", 0.5025, 0.0156, 0.9664], ["O", 0.6979, 0.9565, 0.7805], ["O", 0.0059, 0.5276, 0.9671], ["O", 0.056, 0.5167, 0.8152], ["O", 0.0386, 0.9888, 0.8944], ["Ca", 0.3009, 0.5931, 0.8109], ["O", 0.4711, 0.9818, 0.7937], ["O", 0.1472, 0.3092, 0.5945], ["O", 0.3282, 0.6921, 0.5957], ["O", 0.6061, 0.1055, 0.861], ["Si", 0.7209, 0.112, 0.8833], ["O", 0.0223, 0.1712, 0.6404], ["Ca", 0.3867, 0.3279, 0.8106], ["O", 0.1753, 0.8306, 0.5944], ["Si", 0.0065, 0.1656, 0.6085], ["Si", 0.1506, 0.9662, 0.714], ["O", 0.6724, 0.3278, 0.5982], ["O", 0.6502, 0.0822, 0.9139], ["Si", 0.833, 0.0078, 0.9571], ["Si", 0.6216, 0.8105, 0.6819], ["O", 0.468, 0.7887, 0.6895], ["O", 0.3082, 0.6593, 0.8579], ["O", 0.9218, 0.7441, 0.648], ["Ca", 0.7496, 0.7702, 0.6257], ["O", 0.1437, 0.819, 0.9667], ["Si", 0.3136, 0.1884, 0.7563], ["O", 0.8755, 0.029, 0.9255], ["O", 0.63, 0.4253, 0.6692], ["O", 0.6038, 0.6553, 0.6658], ["O", 0.9711, 0.5907, 0.8604], ["O", 0.4464, 0.1865, 0.7403], ["O", 0.6954, 0.3531, 0.9657], ["O", 0.9915, 0.8314, 0.7247], ["O", 0.7331, 0.8306, 0.7065], ["O", 0.8649, 0.2743, 0.8813], ["Ca", 0.5399, 0.1968, 0.9365], ["O", 0.6616, 0.8631, 0.5958], ["Ca", 0.7001, 0.5739, 0.931], ["Si", 0.0288, 0.6389, 0.8292], ["O", 0.8367, 0.1537, 0.9677], ["Ca", 0.5852, 0.7064, 0.8655], ["Ca", 0.4256, 0.9133, 0.8409], ["O", 0.341, 0.6855, 0.9658], ["Ca", 0.8384, 0.0027, 0.7385], ["O", 0.4641, 0.9734, 0.5949], ["Ca", 0.1247, 0.9385, 0.6365], ["Ca", 0.3834, 0.9348, 0.6824], ["Ca", 0.7281, 0.3877, 0.8643], ["Ca", 0.2996, 0.4976, 0.6224], ["O", 0.6171, 0.2013, 0.7006], ["O", 0.1872, 0.9988, 0.6825], ["O", 0.2348, 0.8783, 0.7258], ["Ca", 0.2114, 0.3343, 0.7176], ["O", 0.8591, 0.6745, 0.9684], ["Si", 0.6411, 0.2723, 0.6699], ["O", 0.77, 0.7639, 0.8991], ["O", 0.4925, 0.6689, 0.7769], ["O", 0.0186, 0.502, 0.5961], ["Si", 0.7207, 0.5999, 0.8133], ["Ca", 0.8447, 0.6784, 0.6891], ["Ca", 0.0691, 0.787, 0.888], ["O", 0.703, 0.9375, 0.6581], ["O", 0.9794, 0.1931, 0.7145], ["Ca", 0.8909, 0.3879, 0.923], ["O", 0.2873, 0.8056, 0.8998], ["O", 0.9959, 0.0153, 0.5959], ["Ca", 0.6561, 0.0707, 0.6243], ["O", 0.6781, 0.3877, 0.9075], ["O", 0.0646, 0.6685, 0.7603], ["O", 0.3056, 0.1415, 0.5963], ["O", 0.3764, 0.398, 0.6537], ["O", 0.1818, 0.1052, 0.733], ["Ca", 0.8838, 0.1651, 0.675], ["Si", 0.0026, 0.6722, 0.9555], ["Ca", 0.316, 0.5096, 0.9401], ["O", 0.6467, 0.1166, 0.7483], ["O", 0.7428, 0.2247, 0.7966], ["O", 0.0132, 0.6163, 0.704], ["Ca", 0.1409, 0.1239, 0.9374]]}, "structure_after_r2scan": {"lattice_angstrom": [[9.228, 5.328, 0.0], [-9.228, 5.328, 0.0], [0.0, 0.0, 48.734]], "sites_fractional": [["Si", 0.0017, 0.4991, 0.5634], ["Si", 0.1642, 0.8312, 0.5604], ["Si", 0.9973, 0.9985, 0.5614], ["Si", 0.1628, 0.3291, 0.5605], ["Si", 0.3311, 0.6689, 0.5607], ["Si", 0.3279, 0.1614, 0.564], ["Si", 0.4981, 0.5, 0.5643], ["Si", 0.6637, 0.835, 0.563], ["Si", 0.4941, 0.9952, 0.5608], ["Si", 0.6676, 0.3321, 0.565], ["Si", 0.8268, 0.6615, 0.5632], ["Si", 0.8364, 0.1651, 0.5614], ["C", 0.1647, 0.6657, 0.5485], ["C", 0.3307, 0.9992, 0.5487], ["C", 0.1649, 0.164, 0.549], ["C", 0.3303, 0.4993, 0.5505], ["C", 0.4977, 0.8321, 0.5484], ["C", 0.4985, 0.3314, 0.5515], ["C", 0.6626, 0.666, 0.5501], ["C", 0.8324, 0.9985, 0.5488], ["C", 0.6658, 0.1637, 0.5513], ["C", 0.8324, 0.4972, 0.5503], ["C", 0.9968, 0.8313, 0.5503], ["C", 0.9987, 0.3322, 0.5488], ["Si", 0.166, 0.6662, 0.5103], ["Si", 0.333, 0.0002, 0.5104], ["Si", 0.1665, 0.166, 0.5105], ["Si", 0.3331, 0.5001, 0.5109], ["Si", 0.4996, 0.8329, 0.5102], ["Si", 0.5002, 0.3333, 0.5119], ["Si", 0.6656, 0.6661, 0.5113], ["Si", 0.8332, 0.9995, 0.5104], ["Si", 0.6667, 0.1664, 0.5112], ["Si", 0.8327, 0.4991, 0.5114], ["Si", 0.9991, 0.8329, 0.5108], ["Si", 0.9995, 0.3332, 0.5104], ["C", 0.1667, 0.5, 0.4979], ["C", 0.3333, 0.8333, 0.4979], ["C", 0.1667, 1.0, 0.4979], ["C", 0.3333, 0.3333, 0.4979], ["C", 0.5, 0.6667, 0.4979], ["C", 0.5, 0.1667, 0.4979], ["C", 0.6667, 0.5, 0.4979], ["C", 0.8333, 0.8333, 0.4979], ["C", 0.6667, 1.0, 0.4979], ["C", 0.8333, 0.3333, 0.4979], ["C", 0.0, 0.6667, 0.4979], ["C", 0.0, 0.1667, 0.4979], ["Si", 0.1667, 0.5, 0.459], ["Si", 0.3333, 0.8333, 0.459], ["Si", 0.1667, 1.0, 0.459], ["Si", 0.3333, 0.3333, 0.459], ["Si", 0.5, 0.6667, 0.459], ["Si", 0.5, 0.1667, 0.459], ["Si", 0.6667, 0.5, 0.459], ["Si", 0.8333, 0.8333, 0.459], ["Si", 0.6667, 1.0, 0.459], ["Si", 0.8333, 0.3333, 0.459], ["Si", 0.0, 0.6667, 0.459], ["Si", 0.0, 0.1667, 0.459], ["C", 0.1667, 0.6667, 0.4461], ["C", 0.3333, 0.0, 0.4461], ["C", 0.1667, 0.1667, 0.4461], ["C", 0.3333, 0.5, 0.4461], ["C", 0.5, 0.8333, 0.4461], ["C", 0.5, 0.3333, 0.4461], ["C", 0.6667, 0.6667, 0.4461], ["C", 0.8333, 0.0, 0.4461], ["C", 0.6667, 0.1667, 0.4461], ["C", 0.8333, 0.5, 0.4461], ["C", 0.0, 0.8333, 0.4461], ["C", 0.0, 0.3333, 0.4461], ["Si", 0.1667, 0.6667, 0.4073], ["Si", 0.3333, 0.0, 0.4073], ["Si", 0.1667, 0.1667, 0.4073], ["Si", 0.3333, 0.5, 0.4073], ["Si", 0.5, 0.8333, 0.4073], ["Si", 0.5, 0.3333, 0.4073], ["Si", 0.6667, 0.6667, 0.4073], ["Si", 0.8333, 0.0, 0.4073], ["Si", 0.6667, 0.1667, 0.4073], ["Si", 0.8333, 0.5, 0.4073], ["Si", 0.0, 0.8333, 0.4073], ["Si", 0.0, 0.3333, 0.4073], ["C", 1.0, 0.5, 0.3945], ["C", 0.1667, 0.8333, 0.3945], ["C", 0.0, 0.0, 0.3945], ["C", 0.1667, 0.3333, 0.3945], ["C", 0.3333, 0.6667, 0.3945], ["C", 0.3333, 0.1667, 0.3945], ["C", 0.5, 0.5, 0.3945], ["C", 0.6667, 0.8333, 0.3945], ["C", 0.5, 1.0, 0.3945], ["C", 0.6667, 0.3333, 0.3945], ["C", 0.8333, 0.6667, 0.3945], ["C", 0.8333, 0.1667, 0.3945], ["Si", 1.0, 0.5, 0.3557], ["Si", 0.1667, 0.8333, 0.3557], ["Si", 0.0, 0.0, 0.3557], ["Si", 0.1667, 0.3333, 0.3557], ["Si", 0.3333, 0.6667, 0.3557], ["Si", 0.3333, 0.1667, 0.3557], ["Si", 0.5, 0.5, 0.3557], ["Si", 0.6667, 0.8333, 0.3557], ["Si", 0.5, 1.0, 0.3557], ["Si", 0.6667, 0.3333, 0.3557], ["Si", 0.8333, 0.6667, 0.3557], ["Si", 0.8333, 0.1667, 0.3557], ["C", 0.1667, 0.6667, 0.3427], ["C", 0.3333, 0.0, 0.3427], ["C", 0.1667, 0.1667, 0.3427], ["C", 0.3333, 0.5, 0.3427], ["C", 0.5, 0.8333, 0.3427], ["C", 0.5, 0.3333, 0.3427], ["C", 0.6667, 0.6667, 0.3427], ["C", 0.8333, 0.0, 0.3427], ["C", 0.6667, 0.1667, 0.3427], ["C", 0.8333, 0.5, 0.3427], ["C", 0.0, 0.8333, 0.3427], ["C", 0.0, 0.3333, 0.3427], ["H", 0.1667, 0.6667, 0.3208], ["H", 0.3333, 0.0, 0.3208], ["H", 0.1667, 0.1667, 0.3208], ["H", 0.3333, 0.5, 0.3208], ["H", 0.5, 0.8333, 0.3208], ["H", 0.5, 0.3333, 0.3208], ["H", 0.6667, 0.6667, 0.3208], ["H", 0.8333, 0.0, 0.3208], ["H", 0.6667, 0.1667, 0.3208], ["H", 0.8333, 0.5, 0.3208], ["H", 0.0, 0.8333, 0.3208], ["H", 0.0, 0.3333, 0.3208], ["Si", 0.0026, 0.5029, 0.0015], ["Si", 0.1693, 0.8351, 0.001], ["Si", 0.9994, 0.9995, 0.0034], ["Si", 0.1662, 0.3289, 0.9978], ["Si", 0.3353, 0.6689, 0.999], ["Si", 0.3365, 0.1669, 0.9974], ["Si", 0.5022, 0.5, 0.997], ["Si", 0.6663, 0.835, 0.001], ["Si", 0.5014, 0.0023, 0.9992], ["Si", 0.6721, 0.3383, 0.9987], ["Si", 0.8371, 0.6681, 0.0021], ["Si", 0.8331, 0.1687, 0.0015], ["C", 0.1696, 0.6687, 0.0133], ["C", 0.3345, 0.0013, 0.0123], ["C", 0.1691, 0.1663, 0.0124], ["C", 0.3338, 0.4989, 0.011], ["C", 0.5012, 0.8347, 0.0127], ["C", 0.5018, 0.3343, 0.0113], ["C", 0.668, 0.6678, 0.0117], ["C", 0.8325, 0.001, 0.0144], ["C", 0.6679, 0.1693, 0.0127], ["C", 0.8359, 0.5017, 0.0139], ["C", 0.0025, 0.8348, 0.0141], ["C", 0.0023, 0.3348, 0.012], ["Si", 0.1676, 0.6671, 0.0518], ["Si", 0.3335, 0.0005, 0.0512], ["Si", 0.1683, 0.1674, 0.0514], ["Si", 0.3333, 0.4992, 0.0505], ["Si", 0.5, 0.8334, 0.0514], ["Si", 0.4998, 0.3332, 0.0505], ["Si", 0.6661, 0.6662, 0.0513], ["Si", 0.8324, 1.0, 0.0525], ["Si", 0.6665, 0.1672, 0.0514], ["Si", 0.8333, 0.4997, 0.0521], ["Si", 0.0008, 0.8335, 0.0524], ["Si", 0.0007, 0.3339, 0.0515], ["C", 0.1667, 0.5, 0.0645], ["C", 0.3333, 0.8333, 0.0645], ["C", 0.1667, 1.0, 0.0645], ["C", 0.3333, 0.3333, 0.0645], ["C", 0.5, 0.6667, 0.0645], ["C", 0.5, 0.1667, 0.0645], ["C", 0.6667, 0.5, 0.0645], ["C", 0.8333, 0.8333, 0.0645], ["C", 0.6667, 1.0, 0.0645], ["C", 0.8333, 0.3333, 0.0645], ["C", 0.0, 0.6667, 0.0645], ["C", 0.0, 0.1667, 0.0645], ["Si", 0.1667, 0.5, 0.1033], ["Si", 0.3333, 0.8333, 0.1033], ["Si", 0.1667, 1.0, 0.1033], ["Si", 0.3333, 0.3333, 0.1033], ["Si", 0.5, 0.6667, 0.1033], ["Si", 0.5, 0.1667, 0.1033], ["Si", 0.6667, 0.5, 0.1033], ["Si", 0.8333, 0.8333, 0.1033], ["Si", 0.6667, 1.0, 0.1033], ["Si", 0.8333, 0.3333, 0.1033], ["Si", 0.0, 0.6667, 0.1033], ["Si", 0.0, 0.1667, 0.1033], ["C", 0.1667, 0.6667, 0.1163], ["C", 0.3333, 0.0, 0.1163], ["C", 0.1667, 0.1667, 0.1163], ["C", 0.3333, 0.5, 0.1163], ["C", 0.5, 0.8333, 0.1163], ["C", 0.5, 0.3333, 0.1163], ["C", 0.6667, 0.6667, 0.1163], ["C", 0.8333, 0.0, 0.1163], ["C", 0.6667, 0.1667, 0.1163], ["C", 0.8333, 0.5, 0.1163], ["C", 0.0, 0.8333, 0.1163], ["C", 0.0, 0.3333, 0.1163], ["Si", 0.1667, 0.6667, 0.155], ["Si", 0.3333, 0.0, 0.155], ["Si", 0.1667, 0.1667, 0.155], ["Si", 0.3333, 0.5, 0.155], ["Si", 0.5, 0.8333, 0.155], ["Si", 0.5, 0.3333, 0.155], ["Si", 0.6667, 0.6667, 0.155], ["Si", 0.8333, 0.0, 0.155], ["Si", 0.6667, 0.1667, 0.155], ["Si", 0.8333, 0.5, 0.155], ["Si", 0.0, 0.8333, 0.155], ["Si", 0.0, 0.3333, 0.155], ["C", 1.0, 0.5, 0.1678], ["C", 0.1667, 0.8333, 0.1678], ["C", 0.0, 0.0, 0.1678], ["C", 0.1667, 0.3333, 0.1678], ["C", 0.3333, 0.6667, 0.1678], ["C", 0.3333, 0.1667, 0.1678], ["C", 0.5, 0.5, 0.1678], ["C", 0.6667, 0.8333, 0.1678], ["C", 0.5, 1.0, 0.1678], ["C", 0.6667, 0.3333, 0.1678], ["C", 0.8333, 0.6667, 0.1678], ["C", 0.8333, 0.1667, 0.1678], ["Si", 1.0, 0.5, 0.2067], ["Si", 0.1667, 0.8333, 0.2067], ["Si", 0.0, 0.0, 0.2067], ["Si", 0.1667, 0.3333, 0.2067], ["Si", 0.3333, 0.6667, 0.2067], ["Si", 0.3333, 0.1667, 0.2067], ["Si", 0.5, 0.5, 0.2067], ["Si", 0.6667, 0.8333, 0.2067], ["Si", 0.5, 1.0, 0.2067], ["Si", 0.6667, 0.3333, 0.2067], ["Si", 0.8333, 0.6667, 0.2067], ["Si", 0.8333, 0.1667, 0.2067], ["C", 0.1667, 0.6667, 0.2196], ["C", 0.3333, 0.0, 0.2196], ["C", 0.1667, 0.1667, 0.2196], ["C", 0.3333, 0.5, 0.2196], ["C", 0.5, 0.8333, 0.2196], ["C", 0.5, 0.3333, 0.2196], ["C", 0.6667, 0.6667, 0.2196], ["C", 0.8333, 0.0, 0.2196], ["C", 0.6667, 0.1667, 0.2196], ["C", 0.8333, 0.5, 0.2196], ["C", 0.0, 0.8333, 0.2196], ["C", 0.0, 0.3333, 0.2196], ["H", 0.1667, 0.6667, 0.2416], ["H", 0.3333, 0.0, 0.2416], ["H", 0.1667, 0.1667, 0.2416], ["H", 0.3333, 0.5, 0.2416], ["H", 0.5, 0.8333, 0.2416], ["H", 0.5, 0.3333, 0.2416], ["H", 0.6667, 0.6667, 0.2416], ["H", 0.8333, 0.0, 0.2416], ["H", 0.6667, 0.1667, 0.2416], ["H", 0.8333, 0.5, 0.2416], ["H", 0.0, 0.8333, 0.2416], ["H", 0.0, 0.3333, 0.2416], ["Ca", 0.885, 0.4455, 0.7793], ["Si", 0.643, 0.0781, 0.7871], ["O", 0.1692, 0.7931, 0.8292], ["O", 0.255, 0.0885, 0.7839], ["O", 0.4823, 0.4974, 0.5977], ["O", 0.9726, 0.9914, 0.9694], ["O", 0.5116, 0.5097, 0.9636], ["O", 0.3075, 0.8392, 0.6398], ["O", 0.1579, 0.3098, 0.9644], ["O", 0.7239, 0.403, 0.7438], ["O", 0.3327, 0.1599, 0.9638], ["Ca", 0.2438, 0.8767, 0.785], ["O", 0.7521, 0.7485, 0.8055], ["Si", 0.0862, 0.7255, 0.7295], ["O", 0.4716, 0.4718, 0.7094], ["O", 0.6857, 0.8607, 0.966], ["Si", 0.8729, 0.9273, 0.8981], ["O", 0.8628, 0.1675, 0.596], ["O", 0.7933, 0.301, 0.6588], ["O", 0.9731, 0.6404, 0.9238], ["O", 0.6684, 0.5487, 0.8473], ["O", 0.4428, 0.6619, 0.9049], ["Ca", 0.8774, 0.5263, 0.624], ["O", 0.3324, 0.3406, 0.7616], ["O", 0.7777, 0.9726, 0.8771], ["Si", 0.6252, 0.791, 0.7987], ["O", 0.2578, 0.37, 0.8315], ["Ca", 0.4795, 0.8532, 0.9345], ["Si", 0.6217, 0.2363, 0.7368], ["O", 0.1604, 0.4921, 0.9033], ["Si", 0.5261, 0.4981, 0.6784], ["Si", 0.322, 0.8307, 0.608], ["Ca", 0.0877, 0.3893, 0.8569], ["O", 0.8191, 0.6569, 0.596], ["O", 0.6167, 0.4609, 0.7961], ["Ca", 0.5679, 0.5156, 0.7539], ["O", 0.8895, 0.606, 0.8128], ["O", 0.5441, 0.7806, 0.8273], ["Ca", 0.4794, 0.3093, 0.6223], ["Si", 0.2926, 0.6441, 0.8908], ["O", 0.5128, 0.1566, 0.6544], ["O", 0.5019, 0.0074, 0.9664], ["O", 0.7056, 0.9585, 0.7854], ["O", 0.0063, 0.5243, 0.9672], ["O", 0.0758, 0.5171, 0.8136], ["O", 0.043, 0.979, 0.8942], ["Ca", 0.3162, 0.5724, 0.8122], ["O", 0.4786, 0.9882, 0.7984], ["O", 0.1476, 0.3088, 0.5951], ["O", 0.3303, 0.6901, 0.5956], ["O", 0.6094, 0.0925, 0.8616], ["Si", 0.7237, 0.0968, 0.884], ["O", 0.0213, 0.1709, 0.6409], ["Ca", 0.381, 0.294, 0.8122], ["O", 0.1797, 0.83, 0.5946], ["Si", 0.0062, 0.1656, 0.6089], ["Si", 0.1566, 0.9686, 0.7129], ["O", 0.6714, 0.3233, 0.5987], ["O", 0.6499, 0.0634, 0.9142], ["Si", 0.8352, 0.0057, 0.9569], ["Si", 0.6363, 0.8328, 0.6817], ["O", 0.4786, 0.7934, 0.691], ["O", 0.3048, 0.6333, 0.8578], ["O", 0.9325, 0.7477, 0.6466], ["Ca", 0.7562, 0.7777, 0.6258], ["O", 0.146, 0.8171, 0.9666], ["Si", 0.3098, 0.1811, 0.7565], ["O", 0.8825, 0.025, 0.9255], ["O", 0.6437, 0.4331, 0.6733], ["O", 0.6384, 0.6751, 0.6721], ["O", 0.9791, 0.566, 0.8606], ["O", 0.4553, 0.1873, 0.7449], ["O", 0.6915, 0.3535, 0.9659], ["O", 0.0014, 0.8306, 0.7244], ["O", 0.7665, 0.9096, 0.7038], ["O", 0.8698, 0.2573, 0.882], ["Ca", 0.5475, 0.1881, 0.9371], ["O", 0.6623, 0.8554, 0.5954], ["Ca", 0.7014, 0.5562, 0.9326], ["Si", 0.0362, 0.6258, 0.8299], ["O", 0.8381, 0.1516, 0.9673], ["Ca", 0.5973, 0.6977, 0.868], ["Ca", 0.4229, 0.8922, 0.8447], ["O", 0.3394, 0.6776, 0.9659], ["Ca", 0.8343, 0.0402, 0.7412], ["O", 0.468, 0.9733, 0.5952], ["Ca", 0.1331, 0.9427, 0.6344], ["Ca", 0.3855, 0.9311, 0.6816], ["Ca", 0.7333, 0.3698, 0.8645], ["Ca", 0.3056, 0.4997, 0.6222], ["O", 0.6219, 0.2012, 0.7037], ["O", 0.1879, 0.9926, 0.6812], ["O", 0.2472, 0.8879, 0.7256], ["Ca", 0.2227, 0.3538, 0.7205], ["O", 0.8629, 0.6725, 0.9681], ["Si", 0.6453, 0.2746, 0.6729], ["O", 0.7753, 0.7547, 0.9013], ["O", 0.511, 0.6715, 0.7777], ["O", 0.0187, 0.5003, 0.596], ["Si", 0.7264, 0.5895, 0.8162], ["Ca", 0.8673, 0.6781, 0.6873], ["Ca", 0.0698, 0.7742, 0.8866], ["O", 0.6937, 0.9395, 0.6547], ["O", 0.9923, 0.2244, 0.718], ["Ca", 0.9089, 0.3875, 0.9224], ["O", 0.2906, 0.794, 0.8972], ["O", 0.9971, 0.0157, 0.5964], ["Ca", 0.6615, 0.0957, 0.6243], ["O", 0.6877, 0.3753, 0.9076], ["O", 0.0792, 0.6729, 0.7602], ["O", 0.311, 0.1443, 0.597], ["O", 0.4037, 0.4282, 0.6552], ["O", 0.1952, 0.1149, 0.7303], ["Ca", 0.8862, 0.1523, 0.6778], ["Si", 0.0062, 0.6696, 0.9554], ["Ca", 0.3203, 0.501, 0.9411], ["O", 0.6555, 0.1175, 0.7524], ["O", 0.7555, 0.2292, 0.8003], ["O", 0.0363, 0.6233, 0.7038], ["Ca", 0.1452, 0.1163, 0.9383]]}, "definitions": "The barrier for holes is the channel's valence edge less the insulator's, and that for electrons is the insulator's conduction edge less the channel's. By our own rule, the glass's valence edge passes over one filled level for every 20 anions, which in oxides usually puts it 0.2 to 0.7 eV under the highest, and with nitrogen can put it further. Its conduction edge passes over up to as many empty levels that are spread over fewer than ten atoms.", "run_times": ["r²SCAN and HSE06 on the channel's crystal (8 atoms): 8 s on 16 vCPUs (Intel Xeon).", "melt, quench and vibrations of the glass with PET-MAD, 6 runs (113 atoms): 1,828 to 2,548 s each on 4 vCPUs (AMD EPYC).", "r²SCAN relaxation of the glass in the DFT code, 6 runs (113 atoms): 233 to 663 s each on 16 vCPUs (AMD EPYC, Intel Xeon).", "levels of the glass in the DFT code, once with HSE06 and twice with dielectric-dependent PBE0, 6 runs (113 atoms): 206 to 513 s each on 16 vCPUs (AMD EPYC, Intel Xeon).", "melt and quench of the insulator on the channel with PET-MAD, 10 runs (288 atoms): 1,222 to 1,606 s each on 16 vCPUs (AMD EPYC).", "r²SCAN relaxation of the stack in the DFT code, 10 runs (384 atoms): 162 to 609 s each on 16 vCPUs (AMD EPYC, Intel Xeon)."]}